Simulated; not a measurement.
{"formula": "LaMg8Sb6", "space_group": "R-3", "property": "plasma frequency and Fermi velocity", "method": {"name": "r²SCAN+rVV10", "program": "The DFT code and BoltzTraP2 26.3.1", "known_error": "In our tests on 28 metals, its plasma frequencies missed the measured ones by 13% in the median and were mostly too high, most of all in the magnets Fe and FeSn, at 1.7 and 2.6 times the measured."}, "notes": ["BoltzTraP2 interpolated the bands from 294 irreducible k-points. The sums over the Fermi surface are at 300 K, without spin–orbit coupling. The plasma frequency is Drude's, unscreened. All electrons are taken to have one mean free path λ, which isn't calculated. Correlations that make electrons heavier are left out."], "values": {"plasma_frequency_eV": 2.39, "rms_fermi_velocity_1e5_m_per_s": 5.86, "resistivity_times_mean_free_path_1e-16_ohm_m2": 52.0, "lowest_plasma_frequency_eV": 0.67, "highest_plasma_frequency_eV": 2.89, "resistivity_times_mean_free_path_along_best_axis_1e-16_ohm_m2": 35.7, "resistivity_times_mean_free_path_along_worst_axis_1e-16_ohm_m2": 584}, "structure": {"cell": {"a": 8.058, "c": 21.81}, "sites": [["La", "3a", 0, 0, 0], ["Mg", "6c", 0, 0, 0.3331], ["Mg", "18f", 0.0027, 0.3305, 0.1213], ["Sb", "18f", 0.0022, 0.3436, 0.9218]], "relaxed_in": "r²SCAN+rVV10", "starting_structure": "a calculated one from the Alexandria database"}, "ground_state": {"method": "r²SCAN+rVV10", "program": "dft", "energy_above_hull_meV_per_atom": 21, "magnetic_order": "none"}, "notes_on_the_results": {"notes": ["The plasma frequency is 2.89 eV in the ab plane and 0.67 along c, with a root mean square of 2.39. On their own k-mesh, these sums have 0.17 states per eV and atom at the Fermi level.", "The resistivity times λ is 35.7 × 10⁻¹⁶ Ω m² in the ab plane and 584 along c, with a harmonic mean of 52.0.", "The remaining notes are on the crystal's structure and ground state.", "The ground state's Fermi level lies about 0.5 eV above a gap of about 0.5 eV, with 1 electron between them for every 15 atoms."]}, "run_times": {"this_property": ["r²SCAN+rVV10 single point with band energies, 5 runs (15 atoms, 5×5×5 k-mesh): from 12 s (bands at 40 k-points) to 34 s (bands at 320 k-points) on 16 vCPUs (AMD EPYC), summing to 1.9 min.", "BoltzTraP2, band interpolation and Boltzmann transport, 3 runs (15 atoms, 3 bands): from 2 s (40 irreducible k-points) to 3 s (294 irreducible k-points) on 4 vCPUs (Intel Xeon), summing to 7 s.", "Together these used 31 vCPU-minutes."]}}